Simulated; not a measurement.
{"formula": "Pd2PtAl", "space_group": "I4/mcm", "property": "Bader charges", "method": {"name": "r²SCAN, with Bader's analysis of the density", "program": "our DFT code", "known_error": "In our tests on over 100 crystals, our DFT code's and VASP's mean charges of an element differed by 0.01 e in the median, and by about 0.3 e at most, in perchlorates, where our DFT code's match a calculation with all the electrons."}, "notes": ["A Bader charge is not an oxidation state: in a salt it's usually smaller, and in an alloy it also counts how the atoms share the space.", "Our own script averages the atoms' charges, and gives any maximum of the density on a bond between two like atoms of a non-metal or metalloid to those atoms.", "Electrons between the atoms, as in an electride, count as an atom's unless the density has a maximum there.", "The values leave out spin–orbit coupling."], "values": {"mean_charges_e": {"Pd": -0.52, "Pt": -1.03, "Al": 2.07}, "mean_basin_volumes_Å3": {"Pd": 16.3, "Pt": 20.1, "Al": 5.5}}, "structure": {"cell": {"a": 5.389, "c": 8.025}, "sites": [["Pd", "8h", 0.2005, 0.7005, 0], ["Pt", "4a", 0, 0, 0.25], ["Al", "4b", 0, 0.5, 0.25]], "relaxed_in": "r²SCAN", "starting_structure": "a calculated one, made by putting other elements into a structure from the Materials Project or the Crystallography Open Database and relaxing it with the learned potential PET-OMat"}, "ground_state": {"method": "r²SCAN", "program": "our DFT code", "energy_above_hull_meV_per_atom": 10, "magnetic_order": "none"}, "run_times": {"this_property": ["Our DFT code, r²SCAN single point with Bader charges (8 atoms, 9×9×9 k-mesh): 19 s on 4 vCPUs (AMD EPYC)."]}}